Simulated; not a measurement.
{"step": "Mo(N(CH3)2)2* + H* → Mo(N(CH3)2)* + HN(CH3)2*", "face": "tetragonal MoSi₂(110)", "about": "Part of a network of reactions for the thermal atomic layer deposition of MoSi2 on itself. The slab was cut from the crystal at rev-vdW-DF2's lattice (a = 3.215, c = 7.867 Å), and is 6.8 Å thick, with its lowest 50% of atoms held and Mo and Si outermost. In rev-vdW-DF2 its surface energy is 8% above that of the lowest face that was tried, (112), at chemical potentials midway between those of the film's equilibria with its two neighbouring solids. In rev-vdW-DF2's tests of this slab with Cl, CO and an adatom, a finer k-mesh than the energies' moved an energy of adsorption by up to 0.005 eV (0.2%), a wider cell (where the site was the same) by 0.007 eV (0.3%), and more held layers by 0.04 eV (2.1%), where the percentages are of those energies' mean size. The film is taken to be this form of the crystal, though it may grow in another, or be amorphous.", "method": "Plane-wave PAW DFT in our DFT code. rev-vdW-DF2 made the structures and vibrations, from starts that learned potentials proposed, and r²SCAN+rVV10, optB88-vdW and RPBE are single points on those structures. optB88-vdW is close kin to rev-vdW-DF2, so their agreement shows little, and RPBE has no dispersion, so it binds large fragments too weakly. A star marks what is adsorbed. Each fragment is alone in its cell on a clean face, where a film that grows is crowded and rough. Energies are electronic, with no zero-point energy unless they say so. The slab is Mo28Si56, with its lowest 42 atoms held, in a cell of 1.25 nm² by 25 Å, with a dipole correction. Its k-mesh is 2×2 shifted for structures and 3×3 for energies, which are extrapolated from a Gaussian smearing of 0.2 eV. Each energy had a search for lower electronic states. rev-vdW-DF2's also tested for a magnet, and the other methods have spin only where it found one. Wavenumbers are with the slab held still, so by the reduced mass the stretch of a bond to one of its atoms is too low, by up to about half where that atom is much the lighter. Reactants and products are each at their lowest found, and apart, from runs that aren't among those timed here. Atoms count as bonded within 1.22 times the sum of their covalent radii plus 0.1 Å, and hollows of different stacking aren't told apart.", "search": "The learned potential PET-MAD began 18 scans and 40 guesses with the bonds half made, and refined the lowest, which it also tried at 24 other places. Another learned potential climbed from 32 copies of the lowest tops. DFT tried 2 of the lowest paths, and a lower one may exist. Moves between sites and conformers are taken to be faster than the step. One calculator jumped between all these structures, which is the likely cause of any warning on its trajectory's energy.", "known_errors": ["Against 15 barriers of small molecules on Ru, Rh, Ir and NiAl, derived from measurements (three are those of functionals that match molecular beams, one of them RPBE), the mean absolute error was 0.41 eV (46% of the mean size) in rev-vdW-DF2, 0.50 (55%) in r²SCAN+rVV10, 0.35 (39%) in optB88-vdW and 0.16 (18%) in RPBE. On average rev-vdW-DF2 put the 7 from the gas 0.56 eV (77%) too low, the 5 splittings on the surface 0.29 eV (31%) too low and the 3 recombinations 0.28 eV (22%) too high. In rev-vdW-DF2, 29 differences between them of over 0.2 eV (0.87 on average) were 58% off, and 86% had the right sign. So rev-vdW-DF2 missed our pass mark (0.2 eV and 25%, with differences under 50% off and 85% right in sign). RPBE met it. Trends between faces are barely tested. No measured case had a halogen, a precursor or a large ligand, or was on Mo or a silicide.", "In all 26 whole reactions that were checked against tabulated enthalpies (of metal halides, carbonyls and RuO₄), all four methods put the way from the gaseous precursor to the film too far uphill, by a mean 1.6 to 1.9 eV a molecule (47% to 57% of the mean size). Their spread doesn't show this error, and how it's shared among the steps is unknown.", "A random 162 steps were searched again on PET-MAD alone, about three times as hard and from another seed. In rev-vdW-DF2 its top was over 0.1 eV lower (about 14% of a typical barrier) in 24, and that much higher in 11. Only 10 of the lower ones were converged saddles that lead to the products, and those were at most 0.5 eV lower.", "As a test of the program alone, VASP made r²SCAN+rVV10 single points on the same structures for 1099 steps of smaller fragments without spin. Its barriers differed from our DFT code's by a mean 0.004 eV (0.6% of their mean size), and by at most 0.03."], "outcome": "The top is a saddle that was converged on DFT's forces, with a negative curvature along its mode. DFT relaxations from its two sides gave the structures before and after it. Those could stop at 0.05 eV/Å, so either may be a shelf and no true minimum. It's the highest point of a path of several stages, not all of which DFT followed.", "top_above_the_reactants_eV": {"rev-vdW-DF2": 1.31, "r²SCAN+rVV10": 1.23, "optB88-vdW": 1.3, "RPBE": 1.07, "range": "0.24 eV, 20% of their mean size (0.08 eV without RPBE)"}, "reaction_energy_eV": {"rev-vdW-DF2": 0.66, "r²SCAN+rVV10": 0.63, "optB88-vdW": 0.65, "RPBE": 0.03, "range": "0.63 eV, 128% of their mean size (0.03 eV without RPBE)", "signs": "too near zero to tell"}, "rates": {"about": "By transition-state theory, at kT/h over the highest in free energy of the top and the two sides, with no tunnelling, diffusion or count of equivalent paths. Where two fragments meet, a constant is per site, and is to be multiplied by both coverages. The adsorbate's atoms vibrate harmonically on a rigid slab, with imaginary modes and those under 50 cm⁻¹ raised to that, which understates the entropy of what is loosely bound.", "°C": [200, 300, 400], "forward": {"rev-vdW-DF2_zero_point_change_to_the_top_eV": 0.16, "rev-vdW-DF2_prefactor_over_the_top_at_300_°C_per_s": "2.2e+13", "log10_rate_constant_per_s": {"rev-vdW-DF2": [-2.3, 0.4, 2.3], "r²SCAN+rVV10": [-1.4, 1.1, 2.9], "optB88-vdW": [-2.2, 0.5, 2.4], "RPBE": [0.3, 2.5, 4.1], "range": [2.6, 2.1, 1.8], "range_without_RPBE": [0.9, 0.7, 0.6]}}, "backward": {"rev-vdW-DF2_zero_point_change_to_the_top_eV": -0.05, "rev-vdW-DF2_prefactor_over_the_top_at_300_°C_per_s": "1.5e+12", "log10_rate_constant_per_s": {"rev-vdW-DF2": [5.8, 6.9, 7.7], "r²SCAN+rVV10": [6.3, 7.4, 8.1], "optB88-vdW": [5.8, 6.9, 7.7], "RPBE": [1.7, 3.6, 4.9], "range": [4.6, 3.8, 3.2], "range_without_RPBE": [0.5, 0.5, 0.4]}}}, "in_rev-vdW-DF2": {"apart": {"Mo(N(CH3)2)2*": "Mo to 2 Mo and 2 Si; N to 1 Mo (×2)", "H*": "H to 1 Mo", "Mo(N(CH3)2)*": "Mo to 1 Mo and 3 Si", "HN(CH3)2*": "N to 1 Mo"}, "along_the_path": {"before": {"eV_against_the_top_on_the_structures_mesh": -0.62, "parting_Mo1–N15_Å": 2.27, "forming_N15–H20_Å": 1.03, "bonded": "Mo to 2 Mo and 2 Si; N to 1 Mo"}, "top": {"eV_against_the_top_on_the_structures_mesh": 0.0, "parting_Mo1–N15_Å": 2.86, "forming_N15–H20_Å": 1.03, "bonded": "Mo to 2 Mo and 2 Si; N to 1 Mo (×2)"}, "after": {"eV_against_the_top_on_the_structures_mesh": -0.2, "parting_Mo1–N15_Å": 3.52, "forming_N15–H20_Å": 1.03, "bonded": "Mo to 2 Mo and 2 Si; N to 1 Mo (×2)"}}, "at_the_top": {"bonds_to_the_slab_Å": {"Mo1–Si(s)": [2.34, 2.35], "Mo1–Mo(s)": [2.45, 3.26], "N6–Mo(s)": [2.44], "N15–Mo(s)": [2.61]}, "own_bonds_Å": {"Mo1–N6": 2.06, "C2–N6": 1.47, "N6–C7": 1.47, "C11–N15": 1.48, "N15–C16": 1.48}, "bader_charge_e": -0.14, "bader_charges_e": {"Mo1": 0.34, "C2": 0.31, "N6": -1.08, "C7": 0.31, "C11": 0.3, "N15": -1.02, "C16": 0.3}, "work_function_eV": {"clean": 4.45, "with_it": 3.29}, "d_band_centre_of_the_bonded_atoms_when_clean_eV": -0.11, "largest_move_of_a_slab_atom_Å": 0.26, "wavenumbers_cm-1": "182i 50 63 78 90 108 110 128 156 179 194 205 214 232 255 256 275 280 366 417 514 832 911 937 983 1008 1042 1062 1103 1103 1113 1157 1198 1207 1372 1377 1387 1398 1399 1408 1409 1424 1426 1427 1436 1444 1445 2860 2865 2871 2894 2901 2906 2927 2946 2999 2999 3011 3020 3253", "structure_Å": "Mo1 0.00 0.00 1.74; C2 -2.68 0.85 3.10; H3 -3.00 -0.11 2.68; H4 -2.55 0.73 4.20; H5 -3.49 1.59 2.94; N6 -1.42 1.29 2.49; C7 -0.99 2.53 3.15; H8 -0.03 2.88 2.74; H9 -1.73 3.34 3.00; H10 -0.88 2.37 4.24; C11 1.01 -2.52 3.35; H12 0.18 -1.83 3.59; H13 1.42 -2.90 4.30; H14 0.60 -3.35 2.77; N15 2.04 -1.82 2.56; C16 2.75 -0.81 3.36; H17 3.12 -1.23 4.31; H18 3.59 -0.40 2.78; H19 2.07 0.03 3.59; H20 2.73 -2.54 2.27; Si(s) -0.54 -1.51 0.03; Si(s) 1.48 0.83 0.13; Mo(s) 2.08 -1.76 -0.05; Mo(s) -1.31 1.21 0.06"}}, "run_times": ["a search for a fragment's poses with the learned potential PET-MAD (103 atoms): 1,466 s on 16 vCPUs (Intel Xeon).", "a search for a step's saddles with the learned potential PET-MAD (104 atoms): 2,238 s on 16 vCPUs (AMD EPYC).", "rev-vdW-DF2 search for a saddle and its ends in our DFT code, with the learned potential PET-MAD choosing the steps (104 atoms): 1,371 s on 16 vCPUs (AMD EPYC).", "rev-vdW-DF2 relaxation of a slab in our DFT code (84 atoms): 23 s on 16 vCPUs (AMD EPYC).", "rev-vdW-DF2 single point on a slab in our DFT code, with a search for lower electronic states, 3 runs (84 to 104 atoms): 23 to 313 s each on 16 vCPUs (AMD EPYC).", "r²SCAN+rVV10 single point on a slab in our DFT code, with a search for lower electronic states, 2 runs (84 to 104 atoms): 89 to 308 s each on 16 vCPUs (AMD EPYC, Intel Xeon).", "optB88-vdW single point on a slab in our DFT code, with a search for lower electronic states, 2 runs (84 to 104 atoms): 34 to 108 s each on 16 vCPUs (AMD EPYC, Intel Xeon).", "RPBE single point on a slab in our DFT code, with a search for lower electronic states, 2 runs (84 to 104 atoms): 37 to 73 s each on 16 vCPUs (AMD EPYC, Intel Xeon).", "searches for saddles and their ends with a learned potential, and not DFT (104 atoms): 31 s on one shared H100.", "rev-vdW-DF2 force constants of an adsorbate by finite differences in our DFT code, 4 runs (104 atoms): 390 to 735 s each on 16 vCPUs (AMD EPYC)."]}